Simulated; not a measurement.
{"material": "amorphous Ti₅₅N₂₅Si₂₀", "nominal_atomic_percent": {"N": 25, "Si": 20, "Ti": 55}, "how_its_cells_were_made": "The learned potential PET-MAD-S 1.6 cooled 6 melts of about 100 atoms (starting temperature 2700 to 3100 K) at 60 to 200 K/ps, with its pressure corrected to DFT's, to 45% of their starting temperature, and then to 300 K in a few ps. VASP, in r²SCAN at one k-point, without spin, then relaxed each glass's atoms and volume at 0 K. Springs keep nitrogen atoms from pairing while a cell is hot, so a real melt might lose that nitrogen as gas. So fast a quench leaves more disorder than a real glass has, and the composition may really crystallise or unmix. A quench can leave far fewer Si–N bonds than a sputtered film has.", "cell": "Number 3 of 6. One cell's values scatter about the glass's.", "atoms_in_the_cell": {"N": 24, "Si": 20, "Ti": 54}, "structure": {"method": "A learned potential's quench, relaxed in r²SCAN by VASP.", "cubic_cell_side_angstrom": 10.89, "positions_angstrom": {"N": [[7.21, 8.06, 7.84], [3.55, 4.5, 3.43], [9.49, 10.15, 6.7], [10.46, 8.09, 5.27], [4.35, 5.58, 9.17], [8.49, 6.05, 5.41], [3.76, 6.48, 1.0], [8.7, 0.87, 9.23], [1.5, 5.07, 10.53], [6.7, 3.95, 10.38], [3.86, 8.62, 9.71], [1.24, 7.98, 0.15], [4.74, 7.73, 6.92], [7.53, 3.2, 7.75], [10.05, 10.71, 2.31], [9.21, 2.39, 0.66], [6.35, 7.09, 10.63], [3.99, 3.51, 0.61], [3.19, 7.66, 3.73], [6.25, 0.81, 6.16], [5.37, 4.69, 6.42], [1.69, 9.41, 2.28], [6.17, 5.16, 2.07], [6.43, 10.31, 8.87]], "Si": [[7.28, 9.15, 4.67], [10.21, 6.8, 8.27], [8.85, 8.98, 0.01], [1.54, 10.86, 8.96], [10.51, 1.62, 5.01], [1.26, 2.31, 1.88], [2.37, 10.23, 5.49], [9.26, 5.49, 2.03], [7.41, 2.63, 3.75], [10.66, 3.46, 6.43], [1.56, 6.97, 7.61], [9.3, 5.08, 9.71], [4.78, 0.03, 1.05], [0.47, 5.9, 3.01], [1.0, 2.22, 9.36], [1.94, 4.46, 6.41], [6.72, 1.33, 1.9], [5.92, 8.7, 2.86], [4.26, 2.16, 8.43], [3.19, 1.31, 4.23]], "Ti": [[8.11, 10.02, 2.31], [9.13, 7.33, 3.86], [4.97, 3.38, 2.55], [3.52, 9.72, 2.98], [6.54, 3.1, 6.04], [8.7, 4.86, 7.2], [4.0, 3.63, 5.28], [10.1, 0.64, 10.87], [10.88, 6.12, 5.75], [0.21, 8.79, 9.6], [1.87, 1.82, 6.77], [5.73, 0.38, 4.12], [5.28, 5.27, 0.2], [10.15, 1.0, 7.77], [5.35, 7.44, 8.88], [5.49, 2.35, 10.73], [6.48, 6.51, 6.4], [0.34, 9.19, 6.88], [4.56, 10.6, 9.4], [2.41, 9.69, 0.28], [4.69, 6.39, 2.82], [10.89, 6.4, 0.14], [7.38, 7.07, 1.42], [1.27, 3.4, 4.09], [8.28, 2.84, 9.65], [3.06, 4.0, 9.68], [7.94, 7.1, 9.38], [10.74, 3.71, 0.48], [6.78, 1.29, 8.07], [2.56, 5.91, 4.41], [8.43, 9.84, 8.45], [8.75, 8.05, 6.45], [1.24, 8.37, 4.22], [9.38, 4.22, 4.3], [9.54, 1.75, 2.55], [2.56, 4.66, 1.51], [1.06, 0.21, 3.08], [4.89, 8.28, 0.56], [3.89, 5.86, 7.2], [10.72, 8.91, 1.73], [3.21, 8.87, 7.74], [7.18, 0.09, 10.57], [4.33, 0.64, 6.47], [6.09, 9.52, 7.0], [8.14, 0.42, 5.68], [4.44, 8.45, 5.1], [7.62, 3.73, 1.3], [7.1, 5.27, 3.89], [2.26, 7.46, 1.86], [2.84, 1.6, 0.11], [2.76, 6.78, 10.07], [5.97, 4.34, 8.51], [9.94, 9.98, 4.46], [0.61, 4.61, 8.61]]}}, "density": {"method": "The volume that VASP's r²SCAN gave after the learned potential's quench.", "known_error": "Against 31 measured amorphous metals it was 3% high on average, and its root-mean-square error in a change was 9%.", "g_per_cm3": 4.48}, "resistivity": {"method": "Calculated by the Kubo–Greenwood formula, in r²SCAN without spin, by our plane-wave PAW DFT code, at 500 eV on a shifted 3×3×3 mesh. The formula's delta function is broadened to a half-width of 0.1 eV at 1/e of its height. The conductivity is averaged over the axes. The structure is VASP's relaxed one, with no thermal motion, so the temperature enters only by the Fermi function. Spin–orbit coupling, localisation beyond the cell, and a real sample's impurities, voids and surfaces are left out.", "known_error": "It narrowly missed our bar on 93 measured amorphous metals with under 40% of Mn, Fe and Co. It was about 10% low on average, and the root-mean-square error of the logarithm was 26% (32% among films), against 53% for one constant. By a split made afterwards, the 71 that are based on transition metals give 21% against 28%, with 83% of clearly different pairs in the right order, where our bar is 85%. All ten that measure over 300 µΩ cm came out at 0.4 to 0.7 of that. Only one of the 93 held nitrogen, and none was a boride or phosphide of an early transition metal.", "cautions": ["Some of these results are doubtful; see the notes after them."], "at_300_k_microohm_cm": 209.0, "at_other_broadenings_microohm_cm": {"0.05 eV": 228.0, "0.2 eV": 207.0, "0.4 eV": 197.0}, "notes_on_the_results": {"cautions": ["In this cell, the program found no broadening at which the conductivity is level at 300 K.", "The ten checked alloys that were calculated at over 200 µΩ cm came out at 0.5 to 1.4 of their measured values, and mostly too low."]}}, "density_of_states": {"method": "Our sums over the same levels, in r²SCAN without spin, by our plane-wave PAW DFT code, each broadened by exp(−x²/s²) with s = 0.15 eV, and counting both spins.", "known_error": "It wasn't checked against measurements. A measured Sommerfeld coefficient is larger than the bare one, by the electrons' coupling to vibrations and spins.", "at_the_fermi_level_per_ev_and_atom": 0.54}, "run_times": ["r²SCAN ground state and Kubo–Greenwood sums in our DFT code (98 atoms): 146 s on 16 vCPUs (AMD EPYC)."]}